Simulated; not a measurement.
{"formula": "HfZr2Pd2", "space_group": "P4/mbm", "property": "optical response and colour of a metal", "method": {"name": "r²SCAN", "program": "dft", "known_error": "In our tests on 21 metals, its reflectance near 633 nm missed the measured one by 4 percentage points in the median, but by 19 to 28 in copper, TiN and AuAl₂, and in an earlier test by 38 in VN."}, "notes": ["The spectrum is that of independent particles, without local fields or spin–orbit coupling. The free electrons' damping isn't calculated, but taken as 0.1 eV. The transitions between bands are smeared by 0.1 eV, and their lifetimes, which would smooth peaks and dips, are left out.", "A reflectance is a flat surface's at normal incidence, and the colour is that of its mirror reflection in daylight. They and ε are means over polarisations. The film is free-standing and has that mean ε, and the sunlight is AM1.5G. The sphere is far smaller than the wavelength, and a value for a range is a mean over photon energy.", "The lowest plasmon is taken as the first energy at which ε₁ rises through zero with an ε₂ under 2, or under 5 if that zero is sharp. The strongest peak of energy loss can lie far higher. Over 8 eV ε₁ often grazes zero, so the plasmon can be many eV wide, and another zero could have counted. Its energy hasn't been tested against measurement."], "structure": {"cell": {"a": 7.652, "c": 3.35}, "sites": [["Hf", "2a", 0, 0, 0], ["Zr", "4h", 0.1718, 0.6718, 0.5], ["Pd", "4g", 0.3724, 0.8724, 0]], "relaxed_in": "r²SCAN", "starting_structure": "a calculated one from the Alexandria database"}, "values": {"unscreened_plasma_energy_of_free_electrons_eV": 2.62, "least_unscreened_plasma_energy_over_polarisations_eV": 2.29, "polarisation_of_plasmon_and_onset": "along c", "lowest_plasmon_eV": 11.83, "interband_onset_eV": null, "reflectance_percent": {"450 nm": 48, "550 nm": 57, "633 nm": 60, "650 nm": 62}, "permittivity_at_633_nm": {"ε1": -6.6, "ε2": 19}, "interband_ε2": {"0.5 eV": 82, "0.75 eV": 62, "1 eV": 57, "1.25 eV": 40, "1.5 eV": 31, "2 eV": 19, "3 eV": 9.4, "5 eV": 8.6}, "plasmonic_quality_−ε1/ε2_at_633_nm": 0.34, "colour_CIELAB": {"L*": 80, "a*": -1, "b*": 8, "C*": 9}, "sunlight_absorbed_by_an_opaque_piece_percent": 39, "daylight_through_a_10_nm_film_percent": 26, "width_of_hyperbolic_range_eV": 0.0, "absorption_of_a_small_sphere_in_water_um2_per_um3": {"400 to 700 nm": 19, "700 to 1350 nm": 4.1}, "mean_interband_ε2_from_800_to_2500_nm": 53}, "ground_state": {"method": "r²SCAN", "program": "dft", "energy_above_hull_meV_per_atom": 68, "magnetic_order": "none"}, "notes_on_the_results": {"notes": ["The free electrons' plasma energy is 2.62 eV (2.3 across c and 3.2 along c). The plasmon is given for light polarised along c, where the crystal conducts best. That polarisation's ε₁ first rises through zero at 3.10 eV, but with an ε₂ of 8.2 that is too damped to count as a plasmon. The lowest zero that is sharp, or has little loss, is the plasmon at 11.83 eV.", "Up to 8 eV, the mean ε₂ of the transitions between bands has a local peak of 13 at 4.3 eV. For light polarised along c, the ε₂ of the transitions between bands is already over 1 at 0.3 eV, the lowest energy that is looked at, so no onset is given. A clear window, in which it stays under 1 just above the plasmon, is looked for only where the plasmon lies under 5 eV.", "At 633 nm, depending on the polarisation, it reflects 59% across c and 63% along c, a contrast of 5 points by the unrounded values.", "The absorption of a small sphere of it in water has no strong, clear peak between 0.5 and 5 eV, but rises to 62 μm² per μm³ by 5 eV. The sphere's plasmon needs ε₁ near −3.5 and a small ε₂.", "From 0.3 eV, the lowest energy that is looked at, to 1.03 eV, ε₁ is negative for one polarisation and positive for another, and that is the widest of several such stretches. But to count as hyperbolic it has to be larger in size than ε₂ in both, and no such range is 0.05 eV wide. Within that stretch it comes nearest at 0.40 eV, where ε is 26 + 89i across c and −36 + 118i along c."]}, "run_times": {"this_property": ["r²SCAN single point with independent-particle optics (10 atoms, 288 k-points, 144-point k-mesh for the optics, 195 bands, k·p interpolation between the k-points): 3.2 min on 4 vCPUs (Intel Xeon)."]}}